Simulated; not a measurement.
{"formula": "InGaP2", "space_group": "R3m", "property": "quasiparticle band gap", "method": {"name": "G₀W₀ from r²SCAN, without phonons or spin–orbit coupling, but for the values that name the coupling", "program": "dft", "known_error": "In our tests on 16 semiconductors with heavy atoms, none an oxide, G₀W₀ from r²SCAN missed the measured band gap by 0.2 eV on average without spin–orbit coupling, and by 0.13 with it."}, "notes": ["For the gap with spin–orbit coupling, each band edge is moved as the coupling moves it in r²SCAN.", "The DFT code gives the quasiparticle levels, and our own scripts extrapolate them in plane waves and k-points and interpolate them onto a denser mesh of k-points."], "caution": "The crystal's structure or ground state is in some doubt; see the notes after the results.", "structure": {"cell": {"a": 4.014, "c": 19.761}, "sites": [["In", "3a", 0, 0, 0], ["Ga", "3a", 0, 0, 0.4997], ["P", "3a", 0, 0, 0.1293], ["P", "3a", 0, 0, 0.6187]], "relaxed_in": "r²SCAN", "starting_structure": "a calculated one from the Materials Project"}, "values": {"band_gap_eV": 1.59, "gap_type": "direct", "valence_top_at": "Γ", "conduction_bottom_at": "Γ", "least_direct_gap_eV": 1.59, "numerical_error_eV": 0.06, "quasiparticle_weight_at_valence_top": 0.77, "quasiparticle_weight_at_conduction_bottom": 0.79, "gap_between_the_same_states_in_r²SCAN_eV": 1.09, "gap_between_the_same_states_with_bare_exchange_eV": 6.3, "band_gap_with_spin_orbit_eV": 1.56, "least_direct_gap_with_spin_orbit_eV": 1.56}, "measured": ["Measured: band gap 1.8 eV (CuPt-ordered, 298 K, spontaneously ordered sample, approximate value).", "Measured: band gap 1.8 eV (spontaneously ordered sample, approximate value).", "Measured: band gap 1.85 eV (CuPt-ordered, 298 K, ordered alloy, smallest gap observed)."], "ground_state": {"method": "r²SCAN", "program": "dft", "energy_above_hull_meV_per_atom": 42, "band_gap_eV": 1.09, "magnetic_order": "none"}, "notes_on_the_results": {"notes": ["On 196 k-points, with the screening and the empty bands cut off at 100 eV, G₀W₀'s gap is an unconverged 1.58 eV. Extrapolating the mesh, from 128 and 196 points, changes that by +0.02 eV. Extrapolating the basis, by runs with harder PAW files and cutoffs of up to 400 eV on a coarser mesh, and by a remainder that is fitted to higher cutoffs in small cells, changes it by −0.02 eV. The numerical error is about ±0.06 eV, mostly from the basis.", "The remaining notes are on the crystal's structure and ground state.", "Another structure of this formula, one from Alexandria in space group I-42d, lies 30 meV per atom below the crystal."]}, "run_times": {"this_property": ["G₀W₀@r²SCAN quasiparticle energies with their ground state, 5 runs (4 atoms): from 4 s (4 k-points, 227 bands, 100 eV screening cutoff) to 25 s (4 k-points, 1,696 bands, 400 eV screening cutoff) on 4 vCPUs (AMD EPYC), summing to 68 s.", "G₀W₀@r²SCAN quasiparticle energies with their ground state (4 atoms, 196 k-points, 227 bands, 100 eV screening cutoff): 19 s on 16 vCPUs (AMD EPYC).", "r²SCAN single point with band energies (4 atoms, 108 k-points, bands at 42 k-points): 6 s on 4 vCPUs (AMD EPYC).", "r²SCAN+SOC single point with band energies (4 atoms, 108 k-points, with a search for the band edges over many further k-points): 10 s on 4 vCPUs (Intel Xeon 6975P-C).", "Together these used 11 vCPU-minutes."]}}